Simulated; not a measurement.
{"material": "amorphous La₀.₈Zr₀.₂O₁.₁₆N₀.₂₉ on 4H-SiC", "family": "amorphous insulators on GaN and silicon carbide", "design": {"channel": "4H-SiC", "host": "La", "guest": "Zr", "share": 0.2, "nitrogen": 0.2}, "what": "one periodic stack of amorphous La₀.₈Zr₀.₂O₁.₁₆N₀.₂₉ and 4H-SiC(0001), with two interfaces", "formula": "La28Zr7C120H24N12O50Si120", "method": "Quenched from the melt with the learned potential PET-MAD, and partly relaxed in r²SCAN with the channel's inner planes held. The barriers use this stack's line-up, HSE06 edges for the channel, and dielectric-dependent PBE0 edges for the vibrating glass. The channel is two mirrored halves, whose backs are capped with hydrogen and face each other across a gap.", "check_against_measurements": {"summary": "Barriers for holes were compared with 18 photoemission values from three groups, mostly of simple oxides on GaN. A change of insulator within one group's values was 0.63 eV off, against 1.03 eV for predicting no change, but among the metal oxides alone it was hardly better than predicting no change. Barriers for electrons failed the same check (1.6 eV off, no better than no change), and oxynitrides, the interface's own dipole and the other properties are unchecked.", "properties": {"barrier for holes": {"bar": "missed, with an error in a change of 0.63 eV, where 0.5 was allowed and predicting no change gives 1.03", "least_change_taken_as_resolved": "0.65 eV"}}, "failed": {"barrier for electrons": "an error in a change of 1.63 eV, against a bar of 0.50 and 1.60 for predicting no change"}}, "known_limit": "Against 12 measured cases on GaN and SiC, ten of this method's conduction edges were within about 0.8 eV, as often high as low. MgO's was about 3 eV too low, and that of an oxide of Al and Ti 1.5 eV too high. So a change in the barrier for electrons between insulators was no better than predicting none.", "caveats": ["By our own rule, a cell is partly crystallised if its cations' strongest Bragg peak is over half a perfect crystal's. Glassy ones have 0.15 to 0.4 of it, and some lie between.", "The hybrid's gaps of these glasses can miss those of real films by about 2 eV either way. Silica's is 9.9 eV against a measured 8.9 (Afanas'ev and Stesmans, 2000), and MgO's barriers on GaN are 2.3 eV for holes and 0.1 for electrons, against a measured 1.2 and 2.8 (Supardan and colleagues, 2019)."], "caution": "Some of these results are doubtful; see the notes after them.", "quench_ps": 13.8, "partly_crystallised": false, "strongest_bragg_peak_of_the_cations": 0.392, "barriers_ev": {"electrons": -0.387, "holes": 0.802}, "r2scan_gap_at_one_k_point_ev": 1.853, "largest_force_left_ev_angstrom": 0.055, "structure_from_learned_potential": {"lattice_angstrom": [[9.228, 5.328, 0.0], [-9.228, 5.328, 0.0], [0.0, 0.0, 46.102]], "sites_fractional": [["Si", 0.9759, 0.4802, 0.5918], ["Si", 0.1593, 0.8301, 0.5972], ["Si", 0.0018, 0.0083, 0.5967], ["Si", 0.1653, 0.3383, 0.5939], ["Si", 0.3248, 0.6633, 0.5948], ["Si", 0.3402, 0.1722, 0.5973], ["Si", 0.4991, 0.5072, 0.5965], ["Si", 0.6563, 0.8574, 0.5951], ["Si", 0.5145, 0.9904, 0.5939], ["Si", 0.6882, 0.3357, 0.5928], ["Si", 0.8272, 0.6666, 0.5972], ["Si", 0.834, 0.1884, 0.5924], ["C", 0.1539, 0.6591, 0.5831], ["C", 0.3377, 0.9985, 0.5851], ["C", 0.1716, 0.1708, 0.5822], ["C", 0.3327, 0.501, 0.581], ["C", 0.4861, 0.8225, 0.5773], ["C", 0.5097, 0.3392, 0.5842], ["C", 0.6646, 0.6788, 0.5838], ["C", 0.8356, 0.0126, 0.5827], ["C", 0.6617, 0.1632, 0.5781], ["C", 0.8309, 0.5085, 0.5781], ["C", 0.997, 0.8372, 0.5828], ["C", 0.0041, 0.3352, 0.5774], ["Si", 0.164, 0.6652, 0.5406], ["Si", 0.3344, 0.9997, 0.5413], ["Si", 0.1676, 0.1671, 0.5406], ["Si", 0.3338, 0.5007, 0.54], ["Si", 0.4976, 0.8308, 0.5383], ["Si", 0.5022, 0.3346, 0.5409], ["Si", 0.6661, 0.6696, 0.5412], ["Si", 0.834, 0.002, 0.5405], ["Si", 0.6653, 0.1657, 0.5383], ["Si", 0.833, 0.5021, 0.5385], ["Si", 0.9993, 0.8338, 0.541], ["Si", 0.0009, 0.3333, 0.538], ["C", 0.1667, 0.5, 0.5263], ["C", 0.3333, 0.8333, 0.5263], ["C", 0.1667, 1.0, 0.5263], ["C", 0.3333, 0.3333, 0.5263], ["C", 0.5, 0.6667, 0.5263], ["C", 0.5, 0.1667, 0.5263], ["C", 0.6667, 0.5, 0.5263], ["C", 0.8333, 0.8333, 0.5263], ["C", 0.6667, 1.0, 0.5263], ["C", 0.8333, 0.3333, 0.5263], ["C", 0.0, 0.6667, 0.5263], ["C", 0.0, 0.1667, 0.5263], ["Si", 0.1667, 0.5, 0.4852], ["Si", 0.3333, 0.8333, 0.4852], ["Si", 0.1667, 1.0, 0.4852], ["Si", 0.3333, 0.3333, 0.4852], ["Si", 0.5, 0.6667, 0.4852], ["Si", 0.5, 0.1667, 0.4852], ["Si", 0.6667, 0.5, 0.4852], ["Si", 0.8333, 0.8333, 0.4852], ["Si", 0.6667, 1.0, 0.4852], ["Si", 0.8333, 0.3333, 0.4852], ["Si", 0.0, 0.6667, 0.4852], ["Si", 0.0, 0.1667, 0.4852], ["C", 0.1667, 0.6667, 0.4715], ["C", 0.3333, 0.0, 0.4715], ["C", 0.1667, 0.1667, 0.4715], ["C", 0.3333, 0.5, 0.4715], ["C", 0.5, 0.8333, 0.4715], ["C", 0.5, 0.3333, 0.4715], ["C", 0.6667, 0.6667, 0.4715], ["C", 0.8333, 0.0, 0.4715], ["C", 0.6667, 0.1667, 0.4715], ["C", 0.8333, 0.5, 0.4715], ["C", 0.0, 0.8333, 0.4715], ["C", 0.0, 0.3333, 0.4715], ["Si", 0.1667, 0.6667, 0.4306], ["Si", 0.3333, 0.0, 0.4306], ["Si", 0.1667, 0.1667, 0.4306], ["Si", 0.3333, 0.5, 0.4306], ["Si", 0.5, 0.8333, 0.4306], ["Si", 0.5, 0.3333, 0.4306], ["Si", 0.6667, 0.6667, 0.4306], ["Si", 0.8333, 0.0, 0.4306], ["Si", 0.6667, 0.1667, 0.4306], ["Si", 0.8333, 0.5, 0.4306], ["Si", 0.0, 0.8333, 0.4306], ["Si", 0.0, 0.3333, 0.4306], ["C", 1.0, 0.5, 0.417], ["C", 0.1667, 0.8333, 0.417], ["C", 0.0, 0.0, 0.417], ["C", 0.1667, 0.3333, 0.417], ["C", 0.3333, 0.6667, 0.417], ["C", 0.3333, 0.1667, 0.417], ["C", 0.5, 0.5, 0.417], ["C", 0.6667, 0.8333, 0.417], ["C", 0.5, 1.0, 0.417], ["C", 0.6667, 0.3333, 0.417], ["C", 0.8333, 0.6667, 0.417], ["C", 0.8333, 0.1667, 0.417], ["Si", 1.0, 0.5, 0.376], ["Si", 0.1667, 0.8333, 0.376], ["Si", 0.0, 0.0, 0.376], ["Si", 0.1667, 0.3333, 0.376], ["Si", 0.3333, 0.6667, 0.376], ["Si", 0.3333, 0.1667, 0.376], ["Si", 0.5, 0.5, 0.376], ["Si", 0.6667, 0.8333, 0.376], ["Si", 0.5, 1.0, 0.376], ["Si", 0.6667, 0.3333, 0.376], ["Si", 0.8333, 0.6667, 0.376], ["Si", 0.8333, 0.1667, 0.376], ["C", 0.1667, 0.6667, 0.3623], ["C", 0.3333, 0.0, 0.3623], ["C", 0.1667, 0.1667, 0.3623], ["C", 0.3333, 0.5, 0.3623], ["C", 0.5, 0.8333, 0.3623], ["C", 0.5, 0.3333, 0.3623], ["C", 0.6667, 0.6667, 0.3623], ["C", 0.8333, 0.0, 0.3623], ["C", 0.6667, 0.1667, 0.3623], ["C", 0.8333, 0.5, 0.3623], ["C", 0.0, 0.8333, 0.3623], ["C", 0.0, 0.3333, 0.3623], ["H", 0.1667, 0.6667, 0.3391], ["H", 0.3333, 0.0, 0.3391], ["H", 0.1667, 0.1667, 0.3391], ["H", 0.3333, 0.5, 0.3391], ["H", 0.5, 0.8333, 0.3391], ["H", 0.5, 0.3333, 0.3391], ["H", 0.6667, 0.6667, 0.3391], ["H", 0.8333, 0.0, 0.3391], ["H", 0.6667, 0.1667, 0.3391], ["H", 0.8333, 0.5, 0.3391], ["H", 0.0, 0.8333, 0.3391], ["H", 0.0, 0.3333, 0.3391], ["Si", 0.0015, 0.4987, 0.0008], ["Si", 0.1695, 0.8298, 0.9996], ["Si", 0.9983, 0.001, 0.9992], ["Si", 0.1609, 0.3288, 0.9998], ["Si", 0.3359, 0.6646, 0.0001], ["Si", 0.3329, 0.1655, 0.9953], ["Si", 0.5054, 0.5019, 0.9993], ["Si", 0.6689, 0.8323, 0.0002], ["Si", 0.4998, 0.9964, 0.0011], ["Si", 0.6683, 0.3348, 0.0014], ["Si", 0.8376, 0.6662, 0.999], ["Si", 0.8284, 0.1654, 0.0012], ["C", 0.1692, 0.6643, 0.0137], ["C", 0.3335, 0.9998, 0.0125], ["C", 0.1672, 0.1653, 0.0124], ["C", 0.3335, 0.4968, 0.0125], ["C", 0.5014, 0.8305, 0.0138], ["C", 0.4987, 0.3322, 0.0125], ["C", 0.6705, 0.6673, 0.0134], ["C", 0.8323, 0.9992, 0.0137], ["C", 0.6631, 0.1654, 0.0146], ["C", 0.8363, 0.5007, 0.0141], ["C", 0.0028, 0.8344, 0.0125], ["C", 0.9977, 0.3316, 0.0141], ["Si", 0.1672, 0.6664, 0.0547], ["Si", 0.3331, 0.0008, 0.0539], ["Si", 0.1673, 0.1663, 0.0538], ["Si", 0.3333, 0.4992, 0.0542], ["Si", 0.5002, 0.8326, 0.0548], ["Si", 0.4988, 0.3326, 0.0539], ["Si", 0.6675, 0.6668, 0.0544], ["Si", 0.8333, 0.9996, 0.0547], ["Si", 0.6657, 0.1665, 0.0551], ["Si", 0.834, 0.5005, 0.0548], ["Si", 0.0006, 0.8338, 0.054], ["Si", 0.9997, 0.333, 0.0549], ["C", 0.1667, 0.5, 0.0682], ["C", 0.3333, 0.8333, 0.0682], ["C", 0.1667, 1.0, 0.0682], ["C", 0.3333, 0.3333, 0.0682], ["C", 0.5, 0.6667, 0.0682], ["C", 0.5, 0.1667, 0.0682], ["C", 0.6667, 0.5, 0.0682], ["C", 0.8333, 0.8333, 0.0682], ["C", 0.6667, 1.0, 0.0682], ["C", 0.8333, 0.3333, 0.0682], ["C", 0.0, 0.6667, 0.0682], ["C", 0.0, 0.1667, 0.0682], ["Si", 0.1667, 0.5, 0.1092], ["Si", 0.3333, 0.8333, 0.1092], ["Si", 0.1667, 1.0, 0.1092], ["Si", 0.3333, 0.3333, 0.1092], ["Si", 0.5, 0.6667, 0.1092], ["Si", 0.5, 0.1667, 0.1092], ["Si", 0.6667, 0.5, 0.1092], ["Si", 0.8333, 0.8333, 0.1092], ["Si", 0.6667, 1.0, 0.1092], ["Si", 0.8333, 0.3333, 0.1092], ["Si", 0.0, 0.6667, 0.1092], ["Si", 0.0, 0.1667, 0.1092], ["C", 0.1667, 0.6667, 0.1229], ["C", 0.3333, 0.0, 0.1229], ["C", 0.1667, 0.1667, 0.1229], ["C", 0.3333, 0.5, 0.1229], ["C", 0.5, 0.8333, 0.1229], ["C", 0.5, 0.3333, 0.1229], ["C", 0.6667, 0.6667, 0.1229], ["C", 0.8333, 0.0, 0.1229], ["C", 0.6667, 0.1667, 0.1229], ["C", 0.8333, 0.5, 0.1229], ["C", 0.0, 0.8333, 0.1229], ["C", 0.0, 0.3333, 0.1229], ["Si", 0.1667, 0.6667, 0.1639], ["Si", 0.3333, 0.0, 0.1639], ["Si", 0.1667, 0.1667, 0.1639], ["Si", 0.3333, 0.5, 0.1639], ["Si", 0.5, 0.8333, 0.1639], ["Si", 0.5, 0.3333, 0.1639], ["Si", 0.6667, 0.6667, 0.1639], ["Si", 0.8333, 0.0, 0.1639], ["Si", 0.6667, 0.1667, 0.1639], ["Si", 0.8333, 0.5, 0.1639], ["Si", 0.0, 0.8333, 0.1639], ["Si", 0.0, 0.3333, 0.1639], ["C", 1.0, 0.5, 0.1774], ["C", 0.1667, 0.8333, 0.1774], ["C", 0.0, 0.0, 0.1774], ["C", 0.1667, 0.3333, 0.1774], ["C", 0.3333, 0.6667, 0.1774], ["C", 0.3333, 0.1667, 0.1774], ["C", 0.5, 0.5, 0.1774], ["C", 0.6667, 0.8333, 0.1774], ["C", 0.5, 1.0, 0.1774], ["C", 0.6667, 0.3333, 0.1774], ["C", 0.8333, 0.6667, 0.1774], ["C", 0.8333, 0.1667, 0.1774], ["Si", 1.0, 0.5, 0.2185], ["Si", 0.1667, 0.8333, 0.2185], ["Si", 0.0, 0.0, 0.2185], ["Si", 0.1667, 0.3333, 0.2185], ["Si", 0.3333, 0.6667, 0.2185], ["Si", 0.3333, 0.1667, 0.2185], ["Si", 0.5, 0.5, 0.2185], ["Si", 0.6667, 0.8333, 0.2185], ["Si", 0.5, 1.0, 0.2185], ["Si", 0.6667, 0.3333, 0.2185], ["Si", 0.8333, 0.6667, 0.2185], ["Si", 0.8333, 0.1667, 0.2185], ["C", 0.1667, 0.6667, 0.2321], ["C", 0.3333, 0.0, 0.2321], ["C", 0.1667, 0.1667, 0.2321], ["C", 0.3333, 0.5, 0.2321], ["C", 0.5, 0.8333, 0.2321], ["C", 0.5, 0.3333, 0.2321], ["C", 0.6667, 0.6667, 0.2321], ["C", 0.8333, 0.0, 0.2321], ["C", 0.6667, 0.1667, 0.2321], ["C", 0.8333, 0.5, 0.2321], ["C", 0.0, 0.8333, 0.2321], ["C", 0.0, 0.3333, 0.2321], ["H", 0.1667, 0.6667, 0.2554], ["H", 0.3333, 0.0, 0.2554], ["H", 0.1667, 0.1667, 0.2554], ["H", 0.3333, 0.5, 0.2554], ["H", 0.5, 0.8333, 0.2554], ["H", 0.5, 0.3333, 0.2554], ["H", 0.6667, 0.6667, 0.2554], ["H", 0.8333, 0.0, 0.2554], ["H", 0.6667, 0.1667, 0.2554], ["H", 0.8333, 0.5, 0.2554], ["H", 0.0, 0.8333, 0.2554], ["H", 0.0, 0.3333, 0.2554], ["N", 0.2706, 0.5466, 0.6968], ["N", 0.5919, 0.568, 0.698], ["La", 0.193, 0.2415, 0.666], ["O", 0.8134, 0.1634, 0.9665], ["La", 0.1994, 0.528, 0.8576], ["O", 0.469, 0.7088, 0.7467], ["O", 0.6646, 0.8269, 0.9635], ["N", 0.0114, 0.6452, 0.9112], ["O", 0.6412, 0.9939, 0.907], ["O", 0.3565, 0.9355, 0.8134], ["O", 0.192, 0.0267, 0.685], ["O", 0.0461, 0.5164, 0.7422], ["La", 0.095, 0.5288, 0.66], ["N", 0.607, 0.9529, 0.6236], ["N", 0.8384, 0.6599, 0.9619], ["La", 0.4587, 0.7867, 0.7988], ["N", 0.9861, 0.2815, 0.6864], ["La", 0.2774, 0.7428, 0.7243], ["O", 0.5916, 0.2011, 0.669], ["La", 0.6682, 0.8383, 0.8672], ["N", 0.2456, 0.3003, 0.7237], ["O", 0.0861, 0.6587, 0.84], ["Zr", 0.0981, 0.1206, 0.8628], ["O", 0.1451, 0.3537, 0.6285], ["O", 0.0485, 0.0705, 0.8188], ["O", 0.4809, 0.4655, 0.7695], ["O", 0.6232, 0.0226, 0.8395], ["O", 0.6312, 0.014, 0.7706], ["N", 0.8364, 0.3356, 0.619], ["La", 0.0172, 0.4963, 0.793], ["O", 0.0077, 0.5042, 0.9644], ["O", 0.6749, 0.4966, 0.9115], ["O", 0.1403, 0.1653, 0.9069], ["Zr", 0.7011, 0.6798, 0.9349], ["O", 0.6815, 0.3426, 0.9659], ["La", 0.5134, 0.3904, 0.867], ["O", 0.5844, 0.3469, 0.8241], ["O", 0.8829, 0.6225, 0.7864], ["O", 0.5052, 0.1759, 0.8813], ["La", 0.6247, 0.432, 0.6595], ["La", 0.1255, 0.8887, 0.8008], ["O", 0.3424, 0.6684, 0.9637], ["La", 0.5091, 0.1544, 0.7901], ["La", 0.9163, 0.6556, 0.7347], ["O", 0.1922, 0.4966, 0.909], ["La", 0.5108, 0.712, 0.6636], ["O", 0.6897, 0.6241, 0.8533], ["O", 0.1374, 0.9507, 0.8674], ["N", 0.1434, 0.8247, 0.7528], ["O", 0.2496, 0.54, 0.8052], ["La", 0.6697, 0.5908, 0.8015], ["O", 0.5173, 0.5168, 0.9636], ["La", 0.318, 0.3841, 0.9331], ["O", 0.1423, 0.324, 0.9643], ["Zr", 0.1727, 0.6431, 0.9339], ["O", 0.6844, 0.8178, 0.811], ["Zr", 0.5127, 0.8383, 0.9351], ["Zr", 0.0858, 0.3599, 0.7244], ["O", 0.0067, 0.0228, 0.6322], ["N", 0.8134, 0.6327, 0.6335], ["O", 0.8458, 0.8305, 0.9057], ["O", 0.9868, 0.0046, 0.9636], ["La", 0.9137, 0.1417, 0.9279], ["O", 0.3358, 0.8321, 0.9142], ["O", 0.8909, 0.8689, 0.7366], ["La", 0.3685, 0.9966, 0.6604], ["O", 0.4157, 0.7356, 0.853], ["O", 0.4712, 0.8884, 0.6917], ["O", 0.8079, 0.3058, 0.9134], ["O", 0.5051, 0.9825, 0.9654], ["O", 0.485, 0.5064, 0.6321], ["La", 0.7568, 0.1244, 0.6633], ["O", 0.3477, 0.1853, 0.6329], ["La", 0.7544, 0.223, 0.8655], ["Zr", 0.4301, 0.5071, 0.7274], ["O", 0.0173, 0.2542, 0.7676], ["O", 0.1534, 0.8282, 0.6327], ["O", 0.1738, 0.8142, 0.9642], ["O", 0.5283, 0.6845, 0.9112], ["La", 0.9338, 0.705, 0.8705], ["O", 0.0452, 0.6806, 0.6903], ["O", 0.91, 0.3099, 0.8257], ["N", 0.3337, 0.1638, 0.9578], ["La", 0.6921, 0.8929, 0.7282], ["N", 0.2905, 0.1204, 0.7795], ["O", 0.3211, 0.67, 0.6304], ["La", 0.9511, 0.8263, 0.6639], ["La", 0.8374, 0.0821, 0.8022], ["La", 0.244, 0.3056, 0.7922], ["O", 0.2653, 0.3246, 0.8513], ["La", 0.1111, 0.943, 0.9323], ["O", 0.7501, 0.9058, 0.6798], ["Zr", 0.8412, 0.4876, 0.9361], ["La", 0.3718, 0.9304, 0.8642], ["O", 0.9006, 0.0991, 0.8699], ["La", 0.1509, 0.0433, 0.7345], ["La", 0.5363, 0.1658, 0.9334]]}, "structure_after_r2scan": {"lattice_angstrom": [[9.228, 5.328, 0.0], [-9.228, 5.328, 0.0], [0.0, 0.0, 46.102]], "sites_fractional": [["Si", 0.9766, 0.4802, 0.5917], ["Si", 0.1604, 0.8305, 0.5972], ["Si", 0.0024, 0.0079, 0.5967], ["Si", 0.165, 0.3384, 0.5936], ["Si", 0.3272, 0.6645, 0.5949], ["Si", 0.3408, 0.1722, 0.5971], ["Si", 0.498, 0.5053, 0.5965], ["Si", 0.6581, 0.8567, 0.5945], ["Si", 0.5157, 0.9908, 0.5934], ["Si", 0.6878, 0.3353, 0.5921], ["Si", 0.8281, 0.6671, 0.5976], ["Si", 0.8337, 0.1871, 0.5923], ["C", 0.1559, 0.66, 0.5833], ["C", 0.3379, 0.9989, 0.5849], ["C", 0.1718, 0.1709, 0.5824], ["C", 0.3328, 0.5013, 0.581], ["C", 0.4871, 0.8225, 0.5772], ["C", 0.5092, 0.3389, 0.5837], ["C", 0.6645, 0.6773, 0.584], ["C", 0.837, 0.0119, 0.5825], ["C", 0.662, 0.1631, 0.5779], ["C", 0.8314, 0.5089, 0.5782], ["C", 0.9978, 0.837, 0.5829], ["C", 0.0039, 0.3347, 0.5774], ["Si", 0.1638, 0.6645, 0.5407], ["Si", 0.3346, 0.9996, 0.5413], ["Si", 0.1678, 0.1671, 0.5407], ["Si", 0.3338, 0.5007, 0.5401], ["Si", 0.4973, 0.8304, 0.5383], ["Si", 0.5025, 0.3346, 0.5408], ["Si", 0.6661, 0.6696, 0.5413], ["Si", 0.8345, 0.0022, 0.5404], ["Si", 0.6653, 0.1657, 0.5382], ["Si", 0.8332, 0.5024, 0.5386], ["Si", 0.9993, 0.8337, 0.5412], ["Si", 0.001, 0.3332, 0.5381], ["C", 0.1667, 0.5, 0.5263], ["C", 0.3333, 0.8333, 0.5263], ["C", 0.1667, 1.0, 0.5263], ["C", 0.3333, 0.3333, 0.5263], ["C", 0.5, 0.6667, 0.5263], ["C", 0.5, 0.1667, 0.5263], ["C", 0.6667, 0.5, 0.5263], ["C", 0.8333, 0.8333, 0.5263], ["C", 0.6667, 1.0, 0.5263], ["C", 0.8333, 0.3333, 0.5263], ["C", 0.0, 0.6667, 0.5263], ["C", 0.0, 0.1667, 0.5263], ["Si", 0.1667, 0.5, 0.4852], ["Si", 0.3333, 0.8333, 0.4852], ["Si", 0.1667, 1.0, 0.4852], ["Si", 0.3333, 0.3333, 0.4852], ["Si", 0.5, 0.6667, 0.4852], ["Si", 0.5, 0.1667, 0.4852], ["Si", 0.6667, 0.5, 0.4852], ["Si", 0.8333, 0.8333, 0.4852], ["Si", 0.6667, 1.0, 0.4852], ["Si", 0.8333, 0.3333, 0.4852], ["Si", 0.0, 0.6667, 0.4852], ["Si", 0.0, 0.1667, 0.4852], ["C", 0.1667, 0.6667, 0.4715], ["C", 0.3333, 0.0, 0.4715], ["C", 0.1667, 0.1667, 0.4715], ["C", 0.3333, 0.5, 0.4715], ["C", 0.5, 0.8333, 0.4715], ["C", 0.5, 0.3333, 0.4715], ["C", 0.6667, 0.6667, 0.4715], ["C", 0.8333, 0.0, 0.4715], ["C", 0.6667, 0.1667, 0.4715], ["C", 0.8333, 0.5, 0.4715], ["C", 0.0, 0.8333, 0.4715], ["C", 0.0, 0.3333, 0.4715], ["Si", 0.1667, 0.6667, 0.4306], ["Si", 0.3333, 0.0, 0.4306], ["Si", 0.1667, 0.1667, 0.4306], ["Si", 0.3333, 0.5, 0.4306], ["Si", 0.5, 0.8333, 0.4306], ["Si", 0.5, 0.3333, 0.4306], ["Si", 0.6667, 0.6667, 0.4306], ["Si", 0.8333, 0.0, 0.4306], ["Si", 0.6667, 0.1667, 0.4306], ["Si", 0.8333, 0.5, 0.4306], ["Si", 0.0, 0.8333, 0.4306], ["Si", 0.0, 0.3333, 0.4306], ["C", 1.0, 0.5, 0.417], ["C", 0.1667, 0.8333, 0.417], ["C", 0.0, 0.0, 0.417], ["C", 0.1667, 0.3333, 0.417], ["C", 0.3333, 0.6667, 0.417], ["C", 0.3333, 0.1667, 0.417], ["C", 0.5, 0.5, 0.417], ["C", 0.6667, 0.8333, 0.417], ["C", 0.5, 1.0, 0.417], ["C", 0.6667, 0.3333, 0.417], ["C", 0.8333, 0.6667, 0.417], ["C", 0.8333, 0.1667, 0.417], ["Si", 1.0, 0.5, 0.376], ["Si", 0.1667, 0.8333, 0.376], ["Si", 0.0, 0.0, 0.376], ["Si", 0.1667, 0.3333, 0.376], ["Si", 0.3333, 0.6667, 0.376], ["Si", 0.3333, 0.1667, 0.376], ["Si", 0.5, 0.5, 0.376], ["Si", 0.6667, 0.8333, 0.376], ["Si", 0.5, 1.0, 0.376], ["Si", 0.6667, 0.3333, 0.376], ["Si", 0.8333, 0.6667, 0.376], ["Si", 0.8333, 0.1667, 0.376], ["C", 0.1667, 0.6667, 0.3623], ["C", 0.3333, 0.0, 0.3623], ["C", 0.1667, 0.1667, 0.3623], ["C", 0.3333, 0.5, 0.3623], ["C", 0.5, 0.8333, 0.3623], ["C", 0.5, 0.3333, 0.3623], ["C", 0.6667, 0.6667, 0.3623], ["C", 0.8333, 0.0, 0.3623], ["C", 0.6667, 0.1667, 0.3623], ["C", 0.8333, 0.5, 0.3623], ["C", 0.0, 0.8333, 0.3623], ["C", 0.0, 0.3333, 0.3623], ["H", 0.1667, 0.6667, 0.3391], ["H", 0.3333, 0.0, 0.3391], ["H", 0.1667, 0.1667, 0.3391], ["H", 0.3333, 0.5, 0.3391], ["H", 0.5, 0.8333, 0.3391], ["H", 0.5, 0.3333, 0.3391], ["H", 0.6667, 0.6667, 0.3391], ["H", 0.8333, 0.0, 0.3391], ["H", 0.6667, 0.1667, 0.3391], ["H", 0.8333, 0.5, 0.3391], ["H", 0.0, 0.8333, 0.3391], ["H", 0.0, 0.3333, 0.3391], ["Si", 0.0014, 0.4971, 0.0011], ["Si", 0.1697, 0.8285, 0.9997], ["Si", 0.9984, 0.0006, 0.9994], ["Si", 0.1615, 0.3279, 0.0], ["Si", 0.3355, 0.6636, 0.0003], ["Si", 0.3335, 0.1643, 0.9957], ["Si", 0.5046, 0.5003, 0.9999], ["Si", 0.6688, 0.8307, 0.0004], ["Si", 0.5002, 0.9952, 0.0011], ["Si", 0.6681, 0.3326, 0.0018], ["Si", 0.8371, 0.6648, 0.9991], ["Si", 0.8291, 0.1639, 0.0013], ["C", 0.1687, 0.6631, 0.0138], ["C", 0.3339, 0.9983, 0.0126], ["C", 0.1674, 0.1645, 0.0126], ["C", 0.3333, 0.4961, 0.0127], ["C", 0.5014, 0.8294, 0.0138], ["C", 0.4993, 0.3313, 0.0128], ["C", 0.6701, 0.666, 0.0136], ["C", 0.8322, 0.998, 0.0138], ["C", 0.6637, 0.1638, 0.0146], ["C", 0.8361, 0.4992, 0.0141], ["C", 0.003, 0.8337, 0.0125], ["C", 0.9981, 0.3304, 0.0141], ["Si", 0.1671, 0.6661, 0.0547], ["Si", 0.3332, 0.0004, 0.0539], ["Si", 0.1673, 0.1661, 0.0538], ["Si", 0.3332, 0.499, 0.0542], ["Si", 0.5002, 0.8324, 0.0548], ["Si", 0.4989, 0.3323, 0.054], ["Si", 0.6675, 0.6666, 0.0545], ["Si", 0.8331, 0.9994, 0.0547], ["Si", 0.6657, 0.166, 0.0551], ["Si", 0.8339, 0.5002, 0.0548], ["Si", 0.0006, 0.8337, 0.054], ["Si", 0.9996, 0.3328, 0.0548], ["C", 0.1667, 0.5, 0.0682], ["C", 0.3333, 0.8333, 0.0682], ["C", 0.1667, 1.0, 0.0682], ["C", 0.3333, 0.3333, 0.0682], ["C", 0.5, 0.6667, 0.0682], ["C", 0.5, 0.1667, 0.0682], ["C", 0.6667, 0.5, 0.0682], ["C", 0.8333, 0.8333, 0.0682], ["C", 0.6667, 1.0, 0.0682], ["C", 0.8333, 0.3333, 0.0682], ["C", 0.0, 0.6667, 0.0682], ["C", 0.0, 0.1667, 0.0682], ["Si", 0.1667, 0.5, 0.1092], ["Si", 0.3333, 0.8333, 0.1092], ["Si", 0.1667, 1.0, 0.1092], ["Si", 0.3333, 0.3333, 0.1092], ["Si", 0.5, 0.6667, 0.1092], ["Si", 0.5, 0.1667, 0.1092], ["Si", 0.6667, 0.5, 0.1092], ["Si", 0.8333, 0.8333, 0.1092], ["Si", 0.6667, 1.0, 0.1092], ["Si", 0.8333, 0.3333, 0.1092], ["Si", 0.0, 0.6667, 0.1092], ["Si", 0.0, 0.1667, 0.1092], ["C", 0.1667, 0.6667, 0.1229], ["C", 0.3333, 0.0, 0.1229], ["C", 0.1667, 0.1667, 0.1229], ["C", 0.3333, 0.5, 0.1229], ["C", 0.5, 0.8333, 0.1229], ["C", 0.5, 0.3333, 0.1229], ["C", 0.6667, 0.6667, 0.1229], ["C", 0.8333, 0.0, 0.1229], ["C", 0.6667, 0.1667, 0.1229], ["C", 0.8333, 0.5, 0.1229], ["C", 0.0, 0.8333, 0.1229], ["C", 0.0, 0.3333, 0.1229], ["Si", 0.1667, 0.6667, 0.1639], ["Si", 0.3333, 0.0, 0.1639], ["Si", 0.1667, 0.1667, 0.1639], ["Si", 0.3333, 0.5, 0.1639], ["Si", 0.5, 0.8333, 0.1639], ["Si", 0.5, 0.3333, 0.1639], ["Si", 0.6667, 0.6667, 0.1639], ["Si", 0.8333, 0.0, 0.1639], ["Si", 0.6667, 0.1667, 0.1639], ["Si", 0.8333, 0.5, 0.1639], ["Si", 0.0, 0.8333, 0.1639], ["Si", 0.0, 0.3333, 0.1639], ["C", 1.0, 0.5, 0.1774], ["C", 0.1667, 0.8333, 0.1774], ["C", 0.0, 0.0, 0.1774], ["C", 0.1667, 0.3333, 0.1774], ["C", 0.3333, 0.6667, 0.1774], ["C", 0.3333, 0.1667, 0.1774], ["C", 0.5, 0.5, 0.1774], ["C", 0.6667, 0.8333, 0.1774], ["C", 0.5, 1.0, 0.1774], ["C", 0.6667, 0.3333, 0.1774], ["C", 0.8333, 0.6667, 0.1774], ["C", 0.8333, 0.1667, 0.1774], ["Si", 1.0, 0.5, 0.2185], ["Si", 0.1667, 0.8333, 0.2185], ["Si", 0.0, 0.0, 0.2185], ["Si", 0.1667, 0.3333, 0.2185], ["Si", 0.3333, 0.6667, 0.2185], ["Si", 0.3333, 0.1667, 0.2185], ["Si", 0.5, 0.5, 0.2185], ["Si", 0.6667, 0.8333, 0.2185], ["Si", 0.5, 1.0, 0.2185], ["Si", 0.6667, 0.3333, 0.2185], ["Si", 0.8333, 0.6667, 0.2185], ["Si", 0.8333, 0.1667, 0.2185], ["C", 0.1667, 0.6667, 0.2321], ["C", 0.3333, 0.0, 0.2321], ["C", 0.1667, 0.1667, 0.2321], ["C", 0.3333, 0.5, 0.2321], ["C", 0.5, 0.8333, 0.2321], ["C", 0.5, 0.3333, 0.2321], ["C", 0.6667, 0.6667, 0.2321], ["C", 0.8333, 0.0, 0.2321], ["C", 0.6667, 0.1667, 0.2321], ["C", 0.8333, 0.5, 0.2321], ["C", 0.0, 0.8333, 0.2321], ["C", 0.0, 0.3333, 0.2321], ["H", 0.1667, 0.6667, 0.2554], ["H", 0.3333, 0.0, 0.2554], ["H", 0.1667, 0.1667, 0.2554], ["H", 0.3333, 0.5, 0.2554], ["H", 0.5, 0.8333, 0.2554], ["H", 0.5, 0.3333, 0.2554], ["H", 0.6667, 0.6667, 0.2554], ["H", 0.8333, 0.0, 0.2554], ["H", 0.6667, 0.1667, 0.2554], ["H", 0.8333, 0.5, 0.2554], ["H", 0.0, 0.8333, 0.2554], ["H", 0.0, 0.3333, 0.2554], ["N", 0.2775, 0.5386, 0.697], ["N", 0.5931, 0.5538, 0.6974], ["La", 0.2012, 0.2455, 0.6651], ["O", 0.8159, 0.1612, 0.9664], ["La", 0.2121, 0.5189, 0.8581], ["O", 0.4891, 0.7157, 0.7453], ["O", 0.6648, 0.8228, 0.9637], ["N", 0.0096, 0.6416, 0.9122], ["O", 0.6449, 0.9893, 0.9067], ["O", 0.3664, 0.921, 0.8126], ["O", 0.2042, 0.0355, 0.6843], ["O", 0.0585, 0.5188, 0.7426], ["La", 0.1071, 0.5326, 0.6602], ["N", 0.615, 0.9583, 0.6228], ["N", 0.8394, 0.6592, 0.962], ["La", 0.4774, 0.7802, 0.7994], ["N", 0.9914, 0.2664, 0.6884], ["La", 0.2923, 0.7429, 0.7243], ["O", 0.5984, 0.1987, 0.6694], ["La", 0.6788, 0.8335, 0.8684], ["N", 0.2562, 0.3057, 0.7309], ["O", 0.1094, 0.6594, 0.8418], ["Zr", 0.1075, 0.1151, 0.8624], ["O", 0.1436, 0.3527, 0.6284], ["O", 0.0671, 0.0715, 0.8175], ["O", 0.5039, 0.4808, 0.7709], ["O", 0.6327, 0.025, 0.8377], ["O", 0.6522, 0.0142, 0.7713], ["N", 0.8366, 0.3349, 0.6186], ["La", 0.035, 0.494, 0.7941], ["O", 0.0067, 0.5005, 0.9646], ["O", 0.6617, 0.4799, 0.9138], ["O", 0.1412, 0.1558, 0.9065], ["Zr", 0.6969, 0.6719, 0.9355], ["O", 0.681, 0.3374, 0.9663], ["La", 0.523, 0.3838, 0.8672], ["O", 0.6218, 0.3449, 0.8265], ["O", 0.9085, 0.6298, 0.7873], ["O", 0.5026, 0.1643, 0.8812], ["La", 0.6285, 0.4258, 0.6583], ["La", 0.1427, 0.8925, 0.8007], ["O", 0.3416, 0.6675, 0.9639], ["La", 0.5298, 0.1451, 0.7922], ["La", 0.9364, 0.6598, 0.7352], ["O", 0.1879, 0.4856, 0.9093], ["La", 0.5196, 0.7083, 0.664], ["O", 0.6991, 0.618, 0.8543], ["O", 0.1425, 0.943, 0.866], ["N", 0.1617, 0.8294, 0.7517], ["O", 0.2668, 0.538, 0.8044], ["La", 0.6913, 0.5874, 0.8032], ["O", 0.5153, 0.5146, 0.9642], ["La", 0.3205, 0.3735, 0.9336], ["O", 0.1455, 0.3235, 0.9644], ["Zr", 0.1733, 0.6355, 0.934], ["O", 0.7058, 0.8157, 0.8117], ["Zr", 0.5152, 0.8362, 0.9353], ["Zr", 0.0937, 0.3588, 0.7257], ["O", 0.0069, 0.0227, 0.6324], ["N", 0.8161, 0.6383, 0.6341], ["O", 0.846, 0.8187, 0.9059], ["O", 0.9864, 0.0044, 0.9638], ["La", 0.9214, 0.1477, 0.9284], ["O", 0.3359, 0.8236, 0.914], ["O", 0.9136, 0.8755, 0.7347], ["La", 0.373, 0.9933, 0.6596], ["O", 0.4306, 0.7287, 0.8529], ["O", 0.4751, 0.8857, 0.6901], ["O", 0.8087, 0.305, 0.9128], ["O", 0.5064, 0.9815, 0.9654], ["O", 0.4836, 0.5011, 0.6321], ["La", 0.7628, 0.1191, 0.6636], ["O", 0.3541, 0.1859, 0.6327], ["La", 0.7564, 0.2225, 0.8649], ["Zr", 0.4447, 0.5105, 0.7287], ["O", 0.0201, 0.2608, 0.7692], ["O", 0.1559, 0.8276, 0.6327], ["O", 0.1737, 0.811, 0.9643], ["O", 0.5284, 0.68, 0.9119], ["La", 0.9463, 0.6967, 0.8697], ["O", 0.0626, 0.6844, 0.6903], ["O", 0.9386, 0.3175, 0.8293], ["N", 0.3362, 0.1642, 0.9581], ["La", 0.7164, 0.9039, 0.7296], ["N", 0.315, 0.1223, 0.7806], ["O", 0.3286, 0.6739, 0.6306], ["La", 0.9572, 0.8299, 0.6645], ["La", 0.8549, 0.0827, 0.8051], ["La", 0.2588, 0.3046, 0.7902], ["O", 0.2782, 0.3196, 0.8522], ["La", 0.0971, 0.926, 0.9329], ["O", 0.7555, 0.9002, 0.6801], ["Zr", 0.8395, 0.482, 0.9368], ["La", 0.3751, 0.9172, 0.8641], ["O", 0.9065, 0.085, 0.8672], ["La", 0.1735, 0.0477, 0.7342], ["La", 0.5336, 0.1619, 0.9336]]}, "definitions": "The barrier for holes is the channel's valence edge less the insulator's, and that for electrons is the insulator's conduction edge less the channel's. By our own rule, the glass's valence edge passes over one filled level for every 20 anions, which in oxides usually puts it 0.2 to 0.7 eV under the highest, and with nitrogen can put it further. Its conduction edge passes over up to as many empty levels that are spread over fewer than ten atoms.", "notes_on_the_results": {"caveats": ["Half or more of this design's stacks partly crystallised, so its mean barriers aren't those of a wholly amorphous insulator."]}, "run_times": ["r²SCAN and HSE06 on the channel's crystal (8 atoms): 8 s on 16 vCPUs (Intel Xeon).", "melt, quench and vibrations of the glass with PET-MAD, 6 runs (98 atoms): 1,315 to 2,232 s each on 4 vCPUs (AMD EPYC).", "r²SCAN relaxation of the glass in the DFT code, 6 runs (98 atoms): 118 to 573 s each on 16 vCPUs (AMD EPYC, Intel Xeon).", "levels of the glass in the DFT code, once with HSE06 and twice with dielectric-dependent PBE0, 6 runs (98 atoms): 279 to 689 s each on 16 vCPUs (AMD EPYC).", "melt and quench of the insulator on the channel with PET-MAD, 10 runs (265 atoms): 795 to 1,283 s each on 16 vCPUs (AMD EPYC, Intel Xeon).", "r²SCAN relaxation of the stack in the DFT code, 10 runs (361 atoms): 235 to 1,020 s each on 16 vCPUs (AMD EPYC, Intel Xeon)."]}